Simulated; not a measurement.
{"material": "amorphous Sn₆₃In₂₉Ga₈ oxide", "nominal_atomic_percent": {"Ga": 2.84, "In": 10.3, "O": 64.48, "Sn": 22.38}, "how_its_cells_were_made": "The learned potential PET-MAD-S 1.6 cooled 6 melts of about 101 atoms (starting temperature 3400 to 4000 K) at 74 to 240 K/ps, with its pressure corrected to DFT's, to 45% of their starting temperature, and then to 300 K in a few ps. VASP, in r²SCAN+rVV10 without spin, then relaxed each glass's atoms and volume at 0 K. Springs kept the hot anions from pairing. So fast a quench leaves more disorder than a real glass has, and the composition may really crystallise or unmix.", "cell": "Number 5 of 6. One cell's values scatter about the glass's.", "atoms_in_the_cell": {"Ga": 2, "In": 10, "O": 64, "Sn": 23}, "structure": {"method": "A learned potential's quench, last relaxed in r²SCAN+rVV10 by our DFT code.", "cubic_cell_side_angstrom": 10.802, "positions_angstrom": {"Ga": [[4.55, 7.09, 1.91], [1.92, 7.41, 6.58]], "In": [[8.59, 1.08, 0.25], [7.07, 4.38, 6.38], [4.72, 1.74, 6.37], [3.68, 4.84, 5.53], [3.51, 10.7, 9.19], [0.72, 2.88, 10.53], [5.53, 4.3, 2.99], [6.78, 5.28, 10.04], [9.96, 2.67, 4.16], [8.58, 8.76, 8.35]], "O": [[10.12, 4.6, 2.87], [7.6, 4.96, 3.25], [4.47, 2.39, 0.36], [8.97, 5.27, 5.78], [7.09, 2.44, 7.87], [8.2, 2.42, 5.41], [0.38, 6.65, 0.76], [1.75, 9.16, 1.68], [0.17, 4.63, 9.29], [2.47, 3.34, 9.54], [7.89, 8.87, 10.36], [9.66, 2.86, 0.49], [7.84, 4.97, 8.2], [9.32, 8.02, 5.39], [1.67, 0.87, 8.19], [4.41, 10.39, 0.28], [0.51, 6.68, 3.77], [3.17, 0.84, 2.6], [5.05, 6.2, 3.48], [0.32, 9.66, 3.64], [9.14, 10.46, 1.67], [7.07, 3.43, 0.28], [1.54, 8.89, 5.64], [8.05, 10.53, 7.17], [6.48, 10.78, 2.5], [9.0, 7.68, 2.41], [3.37, 3.97, 3.64], [0.84, 0.76, 0.09], [8.47, 2.26, 2.71], [7.09, 8.03, 7.15], [0.54, 1.55, 2.89], [2.59, 5.91, 10.25], [5.38, 6.11, 6.27], [6.71, 8.31, 4.3], [9.5, 7.01, 9.02], [2.08, 9.18, 9.39], [4.57, 1.43, 8.36], [10.62, 9.05, 10.66], [6.66, 0.76, 10.55], [8.4, 5.75, 0.49], [2.9, 6.75, 5.1], [4.81, 8.93, 6.24], [10.48, 9.36, 7.61], [5.4, 3.53, 5.53], [2.55, 3.88, 7.0], [0.75, 6.11, 7.16], [3.87, 8.65, 3.34], [5.09, 4.21, 9.29], [5.01, 5.27, 1.14], [10.48, 0.89, 5.95], [2.82, 1.51, 5.53], [9.55, 0.85, 9.12], [8.31, 10.38, 4.38], [4.03, 7.88, 0.33], [6.26, 8.15, 1.6], [0.97, 3.25, 4.89], [2.59, 6.72, 2.15], [5.94, 0.49, 5.31], [5.09, 9.35, 8.75], [3.18, 6.84, 7.83], [5.97, 7.05, 9.52], [10.25, 3.1, 7.31], [5.66, 2.29, 3.0], [1.9, 3.83, 1.37]], "Sn": [[7.69, 9.18, 2.69], [2.03, 7.83, 0.17], [4.88, 0.91, 1.65], [6.88, 9.57, 5.86], [5.78, 8.87, 10.59], [10.42, 9.68, 5.55], [1.9, 8.27, 3.58], [7.18, 1.32, 3.93], [0.4, 10.39, 9.2], [8.84, 1.59, 7.3], [5.16, 7.55, 7.78], [0.36, 10.61, 1.84], [8.5, 4.06, 1.62], [9.26, 6.43, 4.11], [3.67, 4.23, 0.09], [9.76, 5.34, 7.83], [2.32, 2.26, 3.62], [4.82, 7.62, 4.76], [5.92, 2.35, 9.59], [9.38, 7.48, 0.24], [2.0, 5.12, 8.52], [1.25, 2.22, 6.69], [1.07, 5.44, 2.24]]}}, "density": {"method": "The volume that VASP's r²SCAN+rVV10 gave after the learned potential's quench.", "known_error": "It was 4% from the measured density (root mean square) in 45 oxide glasses and dense films.", "g_per_cm3": 6.64}, "thermal_conductivity": {"method": "Calculated by the harmonic theory of Allen and Feldman, in r²SCAN+rVV10 without spin, by our plane-wave PAW DFT code. That relaxed the cell's atoms again at its volume, to 0.003 eV/Å, and found its force constants by perturbation theory, at 500 eV and Γ. They were interpolated to 4×4×4 wavevectors, with the long-ranged forces of the Born charges. A mode's diffusivity sums its couplings to the others by the heat flux, and we gave that sum's delta function a Gaussian's standard deviation of 1.1 meV, which is four spacings of the lower half of the modes. The modes have Bose–Einstein statistics, and the structure is frozen at every temperature. Anharmonicity, the long free paths of sound waves, any electrons' heat and a film's interfaces are left out.", "known_error": "It usually reads low, and it failed its check on films. For about 55 bulk oxide glasses at room temperature, it gave a median 0.8 of the measured value, and 0.65 to 1.1 for eight in ten. About a quarter of those were measured as diffusivities, which we multiplied by our own heat capacities. For 19 oxide and nitride films the median was 0.8 too, but that range was 0.5 to 1.6, and it predicted the changes between one laboratory's films no better than assuming none. In–Zn and In–Ga–Zn oxides read 0.45 to 0.75, and no oxide of Hf or Zr could be checked. Other temperatures are nearly unchecked, and the cold values can be much lower still, as Si₃N₄'s was at 100 K.", "cautions": ["Some of these results are doubtful; see the notes after them."], "at_300_k_w_per_m_k": 0.814, "along_x_y_and_z_at_300_k_w_per_m_k": [0.891, 0.735, 0.816], "by_temperature_w_per_m_k": {"100 K": 0.451, "150 K": 0.593, "200 K": 0.694, "250 K": 0.764, "300 K": 0.814, "400 K": 0.875, "500 K": 0.908, "600 K": 0.928}, "notes_on_the_results": {"cautions": ["In this cell, some interpolated modes away from Γ are imaginary, and are left out.", "In this cell, halving or doubling the Gaussian changes the value at 100 K by 15%."]}}, "dielectric_response": {"method": "Perturbation theory in r²SCAN+rVV10 by our DFT code, on a shifted 2×2×2 mesh, with the ions' part from the harmonic modes at Γ. One soft mode can dominate that part in a cell.", "known_error": "These weren't themselves checked against measurements. In 356 oxide cells both constants were a median 2% above those of a method in VASP, whose static constant erred by about 25% against measured oxides. That one was 1.6 to 1.8 times too high for five of nine films with much La or Zr, and only 0.4 to 0.6 of the four highest measured constants, those of Nb₂O₅, SrTa₂O₆, LaLuO₃ and a bismuth borate.", "electronic_dielectric_constant": 4.36, "static_dielectric_constant": 17.2, "mean_born_charges_e": {"Ga": 3.08, "In": 3.31, "O": -2.1, "Sn": 4.13}}, "notes_on_the_results": {"remarks": ["1 of the 6 melts showed Bragg peaks at first, and ended amorphous only when cooled again, faster."]}, "run_times": ["r²SCAN+rVV10 relaxation, perturbation theory with a field and Allen–Feldman sums in our DFT code (99 atoms): 604 s on 16 vCPUs (AMD EPYC)."]}